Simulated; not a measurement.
{"formula": "Rb2MnBr2Cl2", "space_group": "Immm", "property": "band gap", "method": {"name": "HSE06, without phonons or spin–orbit coupling", "program": "dft"}, "notes": ["Whether the gap is direct is judged in the zone of the magnetic cell, which is twice as large as the crystal's primitive cell and folds its bands.", "Excitations within a partly filled d shell can absorb light far below this gap.", "The remaining notes are on the crystal's structure and ground state.", "r²SCAN+U+rVV10 can choose the wrong magnetic order, or give one to a crystal that really has none."], "values": {"band_gap_eV": 4.64, "gap_type": "indirect", "least_direct_gap_eV": 4.94, "sizes_of_the_largest_moments_within_atomic_spheres_μB": {"Mn": 4.45}}, "structure": {"cell": {"a": 4.16, "b": 7.222, "c": 14.142}, "sites": [["Rb", "4i", 0, 0, 0.3432], ["Mn", "2b", 0, 0.5, 0.5], ["Br", "4g", 0, 0.2534, 0], ["Cl", "4j", 0.5, 0, 0.1736]], "relaxed_in": "r²SCAN+U+rVV10 (U = 1.7 eV on Mn)", "starting_structure": "a calculated one from the Alexandria database"}, "ground_state": {"method": "r²SCAN+U+rVV10", "program": "dft", "energy_above_hull_meV_per_atom": 56, "band_gap_eV": 3.99, "magnetic_order": "antiferromagnetic"}, "notes_on_the_results": {"on_the_method": {"known_error": "We have no test on such salts of divalent manganese, and in our tests on ten ionic halides without moments, to which it gave 4 to 6 eV, HSE06 was 1.1 to 2.6 eV narrower than the measured band gap."}}, "run_times": {"this_property": ["HSE06 single point with band energies (14 atoms, 20 k-points, bands at 5 k-points, spin-polarised): 47 s on 16 vCPUs (Intel Xeon)."]}}